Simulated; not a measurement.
{"formula": "Sr3YSn12", "space_group": "P4/mmm", "property": "Bader charges", "method": {"name": "r²SCAN, with Bader's analysis of the density", "program": "our DFT code", "known_error": "In our tests on over 100 crystals, our DFT code's and VASP's mean charges of an element differed by 0.01 e in the median, and by about 0.3 e at most, in perchlorates, where our DFT code's match a calculation with all the electrons."}, "notes": ["Sites are numbered by element in the order of the structure's list, and are given only where an element's atoms differ by 0.05 e or more.", "A Bader charge is not an oxidation state: in a salt it's usually smaller, and in an alloy it also counts how the atoms share the space.", "Our own script averages the atoms' charges, and gives any maximum of the density on a bond between two like atoms of a non-metal or metalloid to those atoms.", "Electrons between the atoms, as in an electride, count as an atom's unless the density has a maximum there.", "The values leave out spin–orbit coupling.", "The remaining notes are on the crystal's structure and ground state.", "r²SCAN puts grey tin, the reference for Sn, about 0.1 eV per atom too far below white tin, the metal (against the real difference in Mehl et al., arXiv:2010.07168). So a metal's formation energy can be about 0.1 eV too high for each Sn atom, as our fit to measured intermetallics also finds, with a wide scatter. That changes its energy above the hull only where elemental Sn is a competing phase."], "values": {"mean_charges_e": {"Sr": 1.28, "Y": 1.56, "Sn": -0.45}, "charges_of_unlike_sites_e": {"Sn1": -0.43, "Sn2": -0.47, "Sn3": -0.43, "Sn4": -0.42, "Sn5": -0.49}, "mean_basin_volumes_Å3": {"Sr": 18.7, "Y": 17.5, "Sn": 30.9}}, "structure": {"cell": {"a": 4.812, "c": 19.177}, "sites": [["Sr", "1a", 0, 0, 0], ["Sr", "2g", 0, 0, 0.255], ["Y", "1b", 0, 0, 0.5], ["Sn", "1c", 0.5, 0.5, 0], ["Sn", "1d", 0.5, 0.5, 0.5], ["Sn", "2h", 0.5, 0.5, 0.2506], ["Sn", "4i", 0, 0.5, 0.1267], ["Sn", "4i", 0, 0.5, 0.3808]], "relaxed_in": "r²SCAN", "starting_structure": "a calculated one from the Alexandria database"}, "ground_state": {"method": "r²SCAN", "program": "our DFT code", "energy_above_hull_meV_per_atom": 78, "magnetic_order": "none"}, "run_times": {"this_property": ["Our DFT code, r²SCAN single point with Bader charges (16 atoms, 484 k-points): 20 s on 16 vCPUs (AMD EPYC)."]}}